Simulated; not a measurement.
{"formula": "Co2MnAl", "space_group": "Fm-3m", "property": "dilute substitutional solute", "of": {"solute": "Sn"}, "method": {"name": "r²SCAN supercell, relaxed in a fixed cell and corrected for its strain", "program": "dft", "known_error": "In pure non-magnetic metals, plain r²SCAN missed 22 measured heats of solution by 0.13 eV on average and up to 0.5, 32 changes of volume by 0.6 Å³ and up to 3.8, with transition metals' the worst, and 18 bindings with a vacancy by 0.07 eV and up to 0.2, and all three heats at saturation were 0.3 to 0.7 eV too high; no compound was checked; no magnet was checked in this functional."}, "notes": ["One atom of Sn took the place of one of Al or Mn or Co in a ferromagnetic supercell of 64 atoms that repeats every 9.8 Å, and the atoms were relaxed in the fixed cell. Each of three unlike sites was calculated.", "The remaining notes are on the crystal's structure and ground state.", "r²SCAN puts the magnetic metals Cr, Fe and Co too low in energy beside many of their compounds, so one that has been made can seem unstable, most of all where that element is among its competing phases.", "r²SCAN can give a metal moments that are too large, or that the real one lacks, and can choose the wrong order."], "values": {"replaces": "Al", "heat_of_solution_from_its_element_eV": 0.14, "chemical_potential_of_the_replaced_atom_for_that_heat_from_its_element_eV": -1.0, "heat_of_solution_at_saturation_eV": 0.21, "change_of_volume_Å3_per_solute_atom": 7.7}, "structure": {"cell": {"a": 5.661}, "sites": [["Co", "8c", 0.25, 0.25, 0.25], ["Mn", "4a", 0, 0, 0], ["Al", "4b", 0.5, 0.5, 0.5]], "relaxed_in": "r²SCAN", "starting_structure": "a calculated one from the Materials Project"}, "ground_state": {"method": "r²SCAN", "program": "dft", "energy_above_hull_meV_per_atom": 8, "magnetic_order": "ferromagnetic"}, "notes_on_the_results": {"notes": ["Its heat of solution on Al is 0.14 eV, counted from grey Sn (space group Fd-3m). That is for the growth of the host that favours the solute most, with a chemical potential, counted from the element at 0 K, of −1.00 eV for Al, in equilibrium with solid CoAl from the Materials Project, solid MnCo₂ from our own calculations and solid Mn₂Co from our own calculations. The heat would be 0.93 eV on Mn and 1.18 eV on Co, in the growth that favours each. At saturation the heat on Al is 0.21 eV, with chemical potentials, counted from the elements at 0 K, of −0.08 eV for Sn and −1.00 eV for Al, in equilibrium with solid CoAl from the Materials Project, solid MnCo₂ from our own calculations, solid Mn₂Co from our own calculations and solid Co₂MnSn from the Materials Project. That heat depends on how stable solid MnCo₂ and solid Mn₂Co really are, for which only a predicted structure was used. The higher the heat at saturation, the less dissolves. r²SCAN puts grey tin about 0.1 eV too low beside the metal, which raises a heat that is counted from it.", "With the Sn on Al, relaxing moves the nearest atoms: 8 Co by 0.06 Å outwards; 6 Mn by 0.03 Å outwards. The Sn stays on the site, and as nearest neighbours has 8 Co at 2.51 Å and 6 Mn at 2.86 Å. By the cell's stress and the host's bulk modulus, each atom of Sn would swell the crystal by 7.7 Å³, or 68% of a mean atom's volume. For the fixed cell's strain, 0.03 eV has been taken off its energy there. For a large misfit, larger cells changed the heats by up to 0.2 eV in our three tests, and may change them by more. The Sn has next to no moment. It changes the crystal's net moment by +0.63 μB.", "On Mn the Sn would change the volume by +8.7 Å³, and has 8 Co at 2.50 Å and 6 Al at 2.89 Å. On Co it would change the volume by +17.4 Å³, and has 4 Mn at 2.58 Å, 4 Al at 2.65 Å and 6 Co at 2.80 Å.", "No site between the atoms was calculated. Each cell was relaxed again after the Sn had been pushed 0.3 Å off its place, so that no symmetry could hold it. That gained no more than 0.02 eV. A lower form may still have been missed. Zero-point motion and the entropy of vibrations are left out."]}, "run_times": {"this_property": ["Choice of a supercell: 2 s on 16 vCPUs (AMD EPYC).", "r²SCAN single point (4 atoms, 3,456 k-points, spin-polarised): 10 s on 4 vCPUs (AMD EPYC).", "r²SCAN single point, 2 runs (4 atoms, 3,456 k-points, spin-polarised): 10 to 13 s each on 4 vCPUs (AMD EPYC).", "r²SCAN single point, 3 runs (64 atoms, 6×6×6 k-mesh, spin-polarised): 72 s to 1.9 min each on 16 vCPUs (AMD EPYC), summing to 4.6 min.", "r²SCAN relaxation in a fixed cell, 9 runs (64 atoms, 3×3×3 k-mesh, spin-polarised): from 25 s (4 steps) to 3.3 min (5 steps) on 16 vCPUs (AMD EPYC), summing to 13 min.", "Together these used 4.7 vCPU-hours.", "Its runs, timed or not, include those on the perfect crystal, but not any shared ones behind its elements' energies and its competing phases."]}}